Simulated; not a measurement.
{"formula": "TmYO2(CN2)", "space_group": "P3m1", "property": "band gap", "method": {"name": "HSE06, without phonons or spin–orbit coupling", "program": "our DFT code", "known_error": "In our tests on crystals other than halides to which it gave 4 to 6 eV, HSE06 missed 14 measured band gaps by 0.4 eV on average, nearly always too narrow, and 28 edges of absorption by as much, either way."}, "notes": ["Real 4f levels can lie within the gap, and absorb light below it.", "Coordinates of k are in the reciprocal axes of the conventional cell.", "The remaining notes are on the crystal's structure and ground state.", "Tm is calculated as trivalent, with its 4f electrons held in the core, so their moment and levels are left out. Its PAW file is pslibrary's, regenerated with an added f projector that was set by agreement with VASP.", "Tm's empty 4f level may really lie below the conduction band, and narrow the gap."], "structure": {"cell": {"a": 3.668, "c": 8.132}, "sites": [["Tm", "1a", 0, 0, 0], ["Y", "1b", "1/3", "2/3", 0.3532], ["C", "1c", "2/3", "1/3", 0.678], ["O", "1a", 0, 0, 0.2751], ["O", "1b", "1/3", "2/3", 0.0696], ["N", "1c", "2/3", "1/3", 0.5269], ["N", "1c", "2/3", "1/3", 0.8286]], "relaxed_in": "r²SCAN", "starting_structure": "a calculated one from the Open Quantum Materials Database"}, "values": {"band_gap_eV": 5.24, "gap_type": "direct", "valence_top_at": "Γ", "conduction_bottom_at": "Γ", "least_direct_gap_eV": 5.24}, "ground_state": {"method": "r²SCAN", "program": "our DFT code", "energy_above_hull_meV_per_atom": 3, "band_gap_eV": 4.41, "magnetic_order_without_4f_moments": "none"}, "notes_on_the_results": {"notes": ["The valence bands are as high at a point near k = (0.05, 0, 0.12), to within 0.01 eV."]}, "run_times": {"this_property": ["Our DFT code, HSE06 single point with band energies (7 atoms, 75 k-points, bands at 5 k-points): 35 s on 16 vCPUs (Intel Xeon)."]}}